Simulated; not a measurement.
{"material": "amorphous Al₅₅Ca₂₆P₁₉ oxide", "nominal_atomic_percent": {"Al": 21.48, "Ca": 10.16, "O": 60.94, "P": 7.42}, "how_its_cells_were_made": "The learned potential PET-MAD-S 1.6 cooled 6 melts of about 99 atoms (starting temperature 3000 to 3800 K) at 66 to 83 K/ps, with its pressure corrected to DFT's, to 45% of their starting temperature, and then to 300 K in a few ps. VASP, in r²SCAN+rVV10 without spin, then relaxed each glass's atoms and volume at 0 K. Springs kept the hot anions from pairing. So fast a quench leaves more disorder than a real glass has, and the composition may really crystallise or unmix.", "cell": "Number 4 of 6. One cell's values scatter about the glass's.", "atoms_in_the_cell": {"Al": 21, "Ca": 10, "O": 59, "P": 7}, "structure": {"method": "A learned potential's quench, last relaxed in r²SCAN+rVV10 by our DFT code.", "cubic_cell_side_angstrom": 10.758, "positions_angstrom": {"Al": [[4.83, 6.56, 8.24], [7.46, 6.49, 2.42], [4.17, 8.99, 6.38], [1.54, 3.05, 8.47], [5.94, 6.45, 10.71], [4.36, 7.3, 2.35], [4.53, 0.03, 8.66], [2.85, 5.58, 10.07], [0.31, 6.52, 1.48], [8.61, 5.05, 0.04], [3.0, 1.72, 2.19], [5.53, 2.01, 3.83], [4.23, 9.88, 3.45], [6.61, 8.61, 3.95], [9.87, 7.38, 4.11], [2.16, 0.55, 10.18], [6.81, 8.64, 8.45], [4.03, 2.77, 10.11], [8.88, 7.71, 10.46], [2.72, 5.02, 6.37], [6.35, 3.64, 1.52]], "Ca": [[10.31, 10.14, 8.95], [2.43, 8.5, 0.25], [9.53, 6.21, 7.36], [9.42, 1.07, 4.98], [6.23, 9.45, 0.57], [5.63, 4.73, 5.03], [10.43, 3.31, 2.3], [10.6, 9.75, 1.93], [6.93, 1.62, 9.6], [3.28, 1.66, 6.26]], "O": [[7.91, 4.77, 6.03], [6.14, 10.22, 9.05], [4.34, 0.95, 3.02], [5.15, 2.52, 5.41], [7.76, 9.64, 5.02], [9.27, 10.35, 6.83], [5.0, 8.95, 4.85], [5.87, 6.93, 3.25], [0.94, 10.29, 0.06], [2.76, 10.41, 4.6], [9.24, 1.42, 9.08], [9.81, 8.18, 5.68], [9.0, 6.19, 9.56], [10.59, 2.64, 0.14], [0.28, 7.6, 2.91], [1.74, 6.29, 0.39], [5.89, 9.59, 2.69], [1.37, 6.08, 6.98], [2.58, 8.21, 6.58], [7.47, 0.57, 0.97], [1.63, 1.34, 8.71], [4.04, 10.55, 7.05], [1.11, 1.49, 5.11], [9.65, 5.35, 1.39], [7.86, 8.18, 7.06], [8.33, 9.02, 9.49], [3.57, 5.69, 2.38], [3.01, 1.74, 0.46], [3.48, 10.16, 9.9], [2.62, 3.87, 9.66], [2.86, 6.98, 8.76], [5.18, 8.16, 7.53], [4.79, 7.55, 0.68], [8.25, 7.72, 3.46], [2.87, 4.99, 4.62], [7.97, 2.86, 1.73], [9.85, 5.74, 4.84], [7.14, 1.28, 3.47], [5.53, 3.55, 3.0], [0.2, 10.15, 4.19], [9.41, 1.01, 2.56], [5.53, 2.94, 0.2], [4.33, 5.55, 6.87], [3.31, 8.7, 2.5], [8.44, 3.54, 9.89], [1.11, 5.12, 2.74], [4.61, 5.53, 9.82], [0.62, 8.1, 8.25], [1.58, 0.79, 2.71], [4.62, 1.79, 8.8], [10.58, 3.54, 8.56], [6.43, 6.99, 9.12], [7.78, 5.07, 3.55], [2.72, 3.33, 2.77], [2.22, 3.51, 6.97], [6.92, 5.2, 0.9], [10.37, 7.94, 0.51], [9.34, 3.32, 4.45], [7.49, 7.47, 0.85]], "P": [[7.97, 1.37, 2.16], [2.55, 4.82, 3.12], [1.81, 7.43, 7.63], [1.42, 0.29, 4.21], [8.68, 9.13, 6.15], [9.77, 2.73, 9.63], [8.71, 4.68, 4.73]]}}, "density": {"method": "The volume that VASP's r²SCAN+rVV10 gave after the learned potential's quench.", "known_error": "It was 4% from the measured density (root mean square) in 45 oxide glasses and dense films.", "g_per_cm3": 2.84}, "thermal_conductivity": {"method": "Calculated by the harmonic theory of Allen and Feldman, in r²SCAN+rVV10 without spin, by our plane-wave PAW DFT code. That relaxed the cell's atoms again at its volume, to 0.003 eV/Å, and found its force constants by perturbation theory, at 500 eV and Γ. They were interpolated to 4×4×4 wavevectors, with the long-ranged forces of the Born charges. A mode's diffusivity sums its couplings to the others by the heat flux, and we gave that sum's delta function a Gaussian's standard deviation of 1.4 meV, which is four spacings of the lower half of the modes. The modes have Bose–Einstein statistics, and the structure is frozen at every temperature. Anharmonicity, the long free paths of sound waves, any electrons' heat and a film's interfaces are left out.", "known_error": "It usually reads low, and it failed its check on films. For about 55 bulk oxide glasses at room temperature, it gave a median 0.8 of the measured value, and 0.65 to 1.1 for eight in ten. About a quarter of those were measured as diffusivities, which we multiplied by our own heat capacities. For 19 oxide and nitride films the median was 0.8 too, but that range was 0.5 to 1.6, and it predicted the changes between one laboratory's films no better than assuming none. In–Zn and In–Ga–Zn oxides read 0.45 to 0.75, and no oxide of Hf or Zr could be checked. Other temperatures are nearly unchecked, and the cold values can be much lower still, as Si₃N₄'s was at 100 K.", "at_300_k_w_per_m_k": 0.905, "along_x_y_and_z_at_300_k_w_per_m_k": [0.854, 0.969, 0.893], "by_temperature_w_per_m_k": {"100 K": 0.464, "150 K": 0.642, "200 K": 0.762, "250 K": 0.845, "300 K": 0.905, "400 K": 0.983, "500 K": 1.03, "600 K": 1.06}}, "dielectric_response": {"method": "Perturbation theory in r²SCAN+rVV10 by our DFT code, on a shifted 2×2×2 mesh, with the ions' part from the harmonic modes at Γ. One soft mode can dominate that part in a cell.", "known_error": "These weren't themselves checked against measurements. In 356 oxide cells both constants were a median 2% above those of a method in VASP, whose static constant erred by about 25% against measured oxides. That one was 1.6 to 1.8 times too high for five of nine films with much La or Zr, and only 0.4 to 0.6 of the four highest measured constants, those of Nb₂O₅, SrTa₂O₆, LaLuO₃ and a bismuth borate.", "electronic_dielectric_constant": 2.62, "static_dielectric_constant": 7.85, "mean_born_charges_e": {"Al": 2.64, "Ca": 2.37, "O": -1.74, "P": 3.33}}, "run_times": ["r²SCAN+rVV10 relaxation, perturbation theory with a field and Allen–Feldman sums in our DFT code (97 atoms): 553 s on 16 vCPUs (AMD EPYC)."]}